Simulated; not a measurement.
{"formula": "Ba6Y3Cu9O20", "space_group": "Pmmm", "property": "Bader charges", "method": {"name": "r²SCAN, with Bader's analysis of the density", "program": "our DFT code", "known_error": "In our tests on over 100 crystals, our DFT code's and VASP's mean charges of an element differed by 0.01 e in the median, and by about 0.3 e at most, in perchlorates, where our DFT code's match a calculation with all the electrons."}, "notes": ["Sites are numbered by element in the order of the structure's list, and are given only where an element's atoms differ by 0.05 e or more.", "A Bader charge is not an oxidation state: in a salt it's usually smaller, and in an alloy it also counts how the atoms share the space.", "Our own script averages the atoms' charges, and gives any maximum of the density on a bond between two like atoms of a non-metal or metalloid to those atoms.", "Electrons between the atoms, as in an electride, count as an atom's unless the density has a maximum there.", "The remaining notes are on the crystal's structure and ground state.", "r²SCAN binds monovalent Cu in oxides too weakly against divalent Cu and the metal, by about 0.1 eV for each Cu atom in our test against measurement. So it makes Cu₂O unstable against CuO and Cu, though the real one is stable.", "Without a U, r²SCAN can turn an insulating oxide or halide with moments into a metal.", "r²SCAN can give a metal moments that are too large, or that the real one lacks, and can choose the wrong order."], "values": {"mean_charges_e": {"Ba": 1.55, "Y": 2.24, "Cu": 1.03, "O": -1.26}, "charges_of_unlike_sites_e": {"Cu1": 0.46, "Cu2": 1.07, "Cu3": 1.1, "Cu4": 1.11, "O1": -1.17, "O2": -1.28, "O3": -1.27, "O4": -1.29, "O5": -1.28, "O6": -1.25, "O7": -1.28}, "mean_basin_volumes_Å3": {"Ba": 22.4, "Y": 11.8, "Cu": 11.5, "O": 12.4}}, "structure": {"cell": {"a": 3.869, "b": 11.482, "c": 11.711}, "sites": [["Ba", "2q", 0, 0, 0.3178], ["Ba", "4u", 0, 0.3284, 0.3115], ["Y", "1a", 0, 0, 0], ["Y", "2m", 0, 0.3334, 0], ["Cu", "1h", 0.5, 0.5, 0.5], ["Cu", "2p", 0.5, 0.1694, 0.5], ["Cu", "2t", 0.5, 0.5, 0.1404], ["Cu", "4v", 0.5, 0.166, 0.1418], ["O", "2n", 0, 0.1738, 0.5], ["O", "2r", 0, 0.5, 0.1219], ["O", "2s", 0.5, 0, 0.1214], ["O", "2t", 0.5, 0.5, 0.3492], ["O", "4u", 0, 0.1669, 0.122], ["O", "4v", 0.5, 0.1669, 0.3414], ["O", "4v", 0.5, 0.3331, 0.1218]], "relaxed_in": "r²SCAN", "starting_structure": "a calculated one from the Open Quantum Materials Database"}, "ground_state": {"method": "r²SCAN", "program": "our DFT code", "energy_above_hull_meV_per_atom": 5, "magnetic_order": "antiferromagnetic"}, "run_times": {"this_property": ["Our DFT code, r²SCAN single point with Bader charges (76 atoms, 81 k-points, spin-polarised): 12 min on 16 vCPUs (AMD EPYC)."]}}